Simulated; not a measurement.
{"formula": "NiF3", "space_group": "C2/m", "property": "magnetic ground state among collinear orders", "method": {"name": "r²SCAN+U+rVV10 (U = 2.4 eV on Ni)", "program": "dft", "known_error": "On oxides and halides with a U in our tests, it told rightly whether a magnet has a net moment or is an antiferromagnet in 158 of 184, missed measured ordered moments by 0.3 μB on average, and gave an order to 10 of 11 that really have none. Its competing phases and elements may have used any of our builds. Put on one zero, their energies agreed within 0.13 meV per atom in nine of ten, but about one magnetic run in fifty ended in another state."}, "notes": ["The moments are spins alone, and a site's is that within a sphere whose radius is about 0.4 of its atom's shortest bond.", "A label such as F1 counts that element's sites, in the structure's order.", "In our tests on five chlorides and bromides, the gap in r²SCAN with a U was up to 1.5 eV too narrow. We have tested no fluoride, whose gap may be several eV too narrow."], "caution": "Some of these results are doubtful; see the notes after them.", "structure": {"cell": {"a": 5.097, "b": 8.31, "c": 4.79, "beta": 114.58}, "sites": [["Ni", "4g", 0, 0.1675, 0], ["F", "4i", 0.2215, 0, 0.2314], ["F", "8j", 0.2472, 0.3189, 0.2284]], "relaxed_in": "r²SCAN+U+rVV10 (U = 2.4 eV on Ni)", "starting_structure": "a guess, made by putting other elements into a known structure and scaling its cell"}, "values": {"magnetic_order": "antiferromagnetic", "kind_of_order_is_decided_in_this_method": true, "net_moment_μB_per_formula_unit": 0.0, "site_moments_μB": {"Ni": [0.94, -0.94], "F1": [0.04, -0.04], "F2": [0.11, -0.11]}, "list_of_orders": [{"order": "the ground state's order (spins opposed in none of the Ni–Ni pairs at 2.78 Å, all at 2.89 Å, all at 4.61 Å and none at 4.80 Å)", "energy_meV_per_magnetic_atom": -6.9}, {"order": "spins opposed in none of the Ni–Ni pairs at 2.78 Å, all at 2.89 Å, none at 4.61 Å and all at 4.80 Å", "energy_meV_per_magnetic_atom": -6.9}, {"order": "spins opposed in all of the Ni–Ni pairs at 2.78 Å, all at 2.89 Å, none at 4.61 Å and all at 4.80 Å", "energy_meV_per_magnetic_atom": -5.2}, {"order": "spins opposed in all of the Ni–Ni pairs at 2.78 Å, all at 2.89 Å, all at 4.61 Å and none at 4.80 Å", "energy_meV_per_magnetic_atom": -5.1}, {"order": "parallel spins", "energy_meV_per_magnetic_atom": 0}]}, "ground_state": {"method": "r²SCAN+U+rVV10", "program": "dft", "energy_above_hull_meV_per_atom": 79}, "notes_on_the_results": {"notes": ["By their coarse meshes of k-points, the list's energies can be several meV off.", "The crystal lies 79 meV per atom above another structure of this formula, one from the Materials Project in space group R-3.", "Spins are parallel out to 2.78 Å, and opposed in all of the Ni–Ni pairs at 2.89 Å. The spins form alternating (100) layers, 2.3 Å apart.", "This is the lowest state found from 13 collinear starts. The list's distances and energies, per Ni, are from rougher runs with fewer k-points, on the structure relaxed from parallel spins. With the two compared states relaxed and with the full k-points, this state lies 7.0 meV per Ni below parallel spins. The list leaves out further states, from −3.7 up.", "The electrons with a U may settle in several states, and this is the lowest that a search found in this cell. With parallel spins, the high-spin state, with moments of up to 2.2 μB, lies 39 meV per atom higher."]}}